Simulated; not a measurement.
{"formula": "KInS2", "space_group": "R-3m", "property": "elastic stiffness", "method": {"name": "r²SCAN, from the stresses under strains of about 1% with the atoms relaxed, at 0 K", "program": "dft", "known_error": "In our tests of r²SCAN on semiconductors and insulators without moments, the bulk modulus was typically 6% from the measured one (167 crystals), and the shear modulus 4%, mostly too high (57)."}, "notes": ["The constants are the independent ones, in Voigt's notation, with x along a and y in the plane of a and b.", "The first three moduli are a polycrystal's, as Hill's means of Reuss's and Voigt's bounds, and they give the sound speeds and the Debye temperature. The hydrostatic bulk modulus is a single crystal's, in the limit of zero pressure. The minimum conductivity is Cahill's estimate of what vibrations alone would carry in the same solid fully disordered, at high temperature, and isn't the crystal's.", "An elastically stable crystal can still have unstable vibrations.", "The remaining notes are on the crystal's structure and ground state.", "The gap in r²SCAN is typically 20 to 30% too narrow, by our tests."], "caution": "The crystal's structure or ground state is in some doubt; see the notes after the results.", "values": {"bulk_modulus_GPa": 50.3, "shear_modulus_GPa": 26.7, "young_modulus_GPa": 68.1, "poisson_ratio": 0.27, "elastically_stable": true, "elastic_constants_GPa": {"C11": 90.7, "C12": 39.7, "C13": 27.6, "C33": 83.5, "C44": 26.8, "C14": 4.6}, "density_g_per_cm3": 3.77, "hydrostatic_bulk_modulus_GPa": 50.1, "bulk_modulus_bounds_GPa": [50.1, 50.5], "shear_modulus_bounds_GPa": [26.3, 27.2], "universal_anisotropy_index": 0.17, "bulk_over_shear_modulus": 1.88, "young_moduli_along_x_y_z_GPa": [68.6, 68.6, 71.8], "linear_compressibilities_along_x_y_z_per_TPa": [5.97, 5.97, 8.03], "longitudinal_sound_speed_km_per_s": 4.77, "transverse_sound_speed_km_per_s": 2.66, "mean_sound_speed_km_per_s": 2.96, "debye_temperature_K": 306, "minimum_lattice_thermal_conductivity_W_per_m_K": 0.68}, "structure": {"cell": {"a": 3.9, "c": 21.848}, "sites": [["K", "3a", 0, 0, 0], ["In", "3b", 0, 0, 0.5], ["S", "6c", 0, 0, 0.232]], "relaxed_in": "r²SCAN", "starting_structure": "a calculated one from the Materials Cloud three-dimensional crystals database, as copied in the data set Massive Atomic Diversity"}, "ground_state": {"method": "r²SCAN", "program": "dft", "energy_above_hull_meV_per_atom": 34, "magnetic_order": "none"}, "notes_on_the_results": {"notes": ["The remaining notes are on the crystal's structure and ground state.", "The crystal lies 34 meV per atom above another structure of this formula, a measured one (COD 8104474) in space group C2/c."]}, "run_times": {"this_property": ["r²SCAN relaxation in a fixed cell for the elastic constants, 4 runs (4 atoms, 242 k-points, 3 steps): 10 to 15 s each on 4 vCPUs (AMD EPYC), summing to 46 s."]}}